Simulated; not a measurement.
{"formula": "NaV3O6", "space_group": "P-1", "property": "orbital make-up of the electronic states", "method": {"name": "r²SCAN+U (U = 1 eV on V), with Löwdin's projections of the states", "program": "our DFT code", "known_error": "In our tests on eleven compounds of Cr to Ni, VASP's U, which acts on other orbitals than our DFT code's, gave the d states 1 to 9 points more of the valence edge, in one made the lowest empty state another band's, and moved the d states' centre up by up to 0.4 eV and the anion's p down by up to 0.6 in the five where those were compared, while another choice of orbitals often changes a share by 10 to 60% of itself."}, "notes": ["Our DFT code projects the states on free atoms' orbitals, made orthogonal by Löwdin's method, and our own script averages over energy, so counts and shares are approximate.", "A shell's centre is the mean energy of the middle 80% of its filled states, over all its element's atoms, and its marks are the means around their 10% and 90% points. Its count includes its share of the bonds, so a formally empty shell has one too.", "What a shell has below the lowest energy that is counted, as in the 2s bands of N, O and F, is left out, so its count can be short.", "Energies are from the valence-band top, and states are counted down to −12 eV. A shell may have gaps between its marks, so its centre is a mean and needn't be a level. Weight in a distant band can pull a mark far out, and the centre too.", "The U lowers the filled states of the shell that it acts on and raises the empty ones, so these figures depend on its size.", "The shares of the highest filled and the lowest empty state are means over any states that are degenerate with them. Those within 0.3 eV can differ, since a flatter band nearby can outweigh that state.", "The rest of the states lies in shells that aren't named, such as most elements' outer s, or in no orbital, as between the atoms. Most metals' empty p shells aren't projected on, so their neighbours' counts and shares take in part of that weight.", "The remaining notes are on the crystal's structure and ground state.", "In our tests on oxides, the gap in r²SCAN with a U missed measured ones by 0.5 eV on average, and was about as often too wide as too narrow.", "r²SCAN+U can choose the wrong magnetic order, or give one to a crystal that really has none."], "caution": "The crystal's structure or ground state is in some doubt; see the notes after the results.", "structure": {"cell": {"a": 2.976, "b": 8.321, "c": 9.264, "alpha": 73.17, "beta": 89.02, "gamma": 89.16}, "sites": [["Na", "2i", 0.2167, 0.3388, 0.4543], ["V", "2i", 0.2434, 0.6688, 0.9418], ["V", "2i", 0.2544, 0.0279, 0.3505], ["V", "2i", 0.2903, 0.2755, 0.791], ["O", "2i", 0.2387, 0.8101, 0.0769], ["O", "2i", 0.2396, 0.0865, 0.7092], ["O", "2i", 0.2562, 0.8729, 0.5532], ["O", "2i", 0.2544, 0.2188, 0.1898], ["O", "2i", 0.2572, 0.4434, 0.9116], ["O", "2i", 0.3261, 0.6158, 0.3462]], "relaxed_in": "r²SCAN+U (U = 1 eV on V)", "starting_structure": "a calculated one from the Alexandria database"}, "values": {"filled_shells": {"V 3d": {"electrons_per_atom": 3.0, "centre_eV": -3.59, "lower_mark_eV": -6.4, "upper_mark_eV": -0.4}, "O 2p": {"electrons_per_atom": 4.9, "centre_eV": -4.47, "lower_mark_eV": -6.3, "upper_mark_eV": -2.7}}, "shares_within_0.3_eV_of_the_valence_band_top_percent": {"V 3d": 82, "O 2p": 17, "the rest": 2}, "shares_within_0.3_eV_of_the_conduction_band_bottom_percent": {"V 3d": 80, "O 2p": 17, "the rest": 2}, "shares_of_the_highest_filled_state_percent": {"V 3d": 84, "O 2p": 14, "the rest": 2}, "shares_of_the_lowest_empty_state_percent": {"V 3d": 93, "O 2p": 6}, "other_spins_edge_below_the_valence_band_top_eV": 2.22, "other_spins_edge_above_the_conduction_band_bottom_eV": 0.91, "top_and_bottom_have_opposite_spins": false}, "ground_state": {"method": "r²SCAN+U", "program": "our DFT code", "energy_above_hull_meV_per_atom": 51, "magnetic_order": "ferromagnetic"}, "notes_on_the_results": {"notes": ["The remaining notes are on the crystal's structure and ground state.", "The electrons with a U may settle in several states, and this is the lowest that a search found in this cell."]}, "run_times": {"this_property": ["Our DFT code, r²SCAN+U single point with density of states (20 atoms, 160 k-points, 931-point k-mesh for the density of states, spin-polarised): 2.2 min on 16 vCPUs (AMD EPYC)."]}}